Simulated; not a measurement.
{"formula": "Cs2AgPdCl5", "space_group": "P4/mmm", "property": "Bader charges", "method": {"name": "r²SCAN+rVV10, with Bader's analysis of the density", "program": "our DFT code", "known_error": "In our tests on over 100 crystals, our DFT code's and VASP's mean charges of an element differed by 0.01 e in the median, and by about 0.3 e at most, in perchlorates, where our DFT code's match a calculation with all the electrons."}, "notes": ["Sites are numbered by element in the order of the structure's list, and are given only where an element's atoms differ by 0.05 e or more.", "A Bader charge is not an oxidation state: in a salt it's usually smaller, and in an alloy it also counts how the atoms share the space.", "Our own script averages the atoms' charges, and gives any maximum of the density on a bond between two like atoms of a non-metal or metalloid to those atoms.", "The remaining notes are on the crystal's structure and ground state.", "r²SCAN+rVV10 puts Cu's and Ag's filled d levels too high, so such a compound's gap is typically 1 to 2 eV too narrow, and can close."], "structure": {"cell": {"a": 7.259, "c": 4.954}, "sites": [["Cs", "2e", 0, 0.5, 0.5], ["Ag", "1a", 0, 0, 0], ["Pd", "1c", 0.5, 0.5, 0], ["Cl", "1b", 0, 0, 0.5], ["Cl", "4j", 0.2736, 0.2736, 0]], "relaxed_in": "r²SCAN+rVV10", "starting_structure": "a calculated one from the Open Quantum Materials Database"}, "values": {"mean_charges_e": {"Cs": 0.87, "Ag": 0.67, "Pd": 0.6, "Cl": -0.6}, "charges_of_unlike_sites_e": {"Cl1": -0.65, "Cl2": -0.59}, "mean_basin_volumes_Å3": {"Cs": 36.7, "Ag": 18.4, "Pd": 24.5, "Cl": 28.6}}, "ground_state": {"method": "r²SCAN+rVV10", "program": "our DFT code", "energy_above_hull_meV_per_atom": 0, "magnetic_order": "none"}, "run_times": {"this_property": ["Our DFT code, r²SCAN+rVV10 single point with Bader charges (9 atoms, 144 k-points): 26 s on 4 vCPUs (Intel Xeon)."]}}